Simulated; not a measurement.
{"material": "amorphous Si₈₄Zr₁₆ oxynitride with 79% N", "family": "silicate glasses and oxynitrides", "design": {"base": "Si", "second": "Zr", "second_percent": 16, "third": null, "third_percent": 0, "fourth": null, "fourth_percent": 0, "nitrogen": 79}, "nominal_atomic_percent": {"N": 46.54, "O": 12.37, "Si": 34.52, "Zr": 6.57}, "method": "One cell of this glass, which learned potentials quenched from the melt and DFT then relaxed. One cell's values scatter about the glass's. Springs kept the hot anions from pairing. So fast a quench leaves more disorder than a real glass has, and the composition may really crystallise or unmix. VASP then calculated the cells in r²SCAN+rVV10 at one k-point, without spin. A cell counts as relaxed if no force is over 0.15 eV/Å. A learned potential proposes how the ions follow a strain or a field, and directions in which it slides are pinned. That can leave one cell's modulus a fifth too high. The moduli are Voigt's averages, an upper bound. Neighbours are counted within 1.32 times the cation's usual distance to its three nearest anions, and their means are over the cations. The mean bond length averages each kind of bond's median. The formation energy is from the elements' crystals and molecules, whose runs had their own cutoff and k-meshes, with no correction. The electrons' responses are plain r²SCAN's. The spectrum is of independent electrons on a finer mesh, with the empty bands raised by HSE06's shift. Tauc's line is fitted where α is 30,000 to 200,000 per cm, and no gap is given where it ends well below the cells' lowest transitions. The index is at 633 nm, from ε∞ in a finite field, with that spectrum's dispersion.", "check_against_measurements": {"summary": "Against measurements on dense films and bulk glasses of oxides and oxynitrides, this method's mean error, and its root-mean-square error in a change, were: density 1% low and 5% (45 cases); Young's modulus 18% low and 21% (29 cases); index 1% high and 3% (34 cases); dielectric constant κ 3% low and 37% (76 cases); Tauc gap 13% low and 23% (31 cases, and 1 with no value). Over amorphous materials of all sorts, they were 1% high and 2% for 50 bond lengths, and 1% high and 13% for 53 coordination numbers. No formation energy or thermal conductivity was compared.", "properties": {"density": {"bar": "met", "least_change_taken_as_resolved": "12%"}, "Young's modulus": {"bar": "missed, with an error in a change of 21% (23% among films), against a bar of 11% and 64% for predicting no change", "least_change_taken_as_resolved": "26%"}, "refractive index": {"bar": "missed, with an error in a change of 4.1% among films, against a bar of 3.5% and 19% for predicting no change", "least_change_taken_as_resolved": "7%"}, "dielectric constant κ": {"bar": "missed, with an error in a change of 37% (45% among films), against a bar of 15% and 90% for predicting no change", "least_change_taken_as_resolved": "57%"}, "Tauc gap": {"bar": "missed, with an error in a change of 23%, against a bar of 9% and 39% for predicting no change", "least_change_taken_as_resolved": "26%"}, "mean bond length": {"bar": "missed, with an error in a change of 2.7% among films, against a bar of 2% and 22% for predicting no change", "least_change_taken_as_resolved": "4%"}, "mean coordination number": {"bar": "missed, with an error in a change of 13% (15% among films), against a bar of 10% and 69% for predicting no change", "least_change_taken_as_resolved": "17%"}}}, "atoms_in_the_cell": {"N": 46, "O": 13, "Si": 34, "Zr": 7}, "density_g_per_cm3": 3.412, "youngs_modulus_gpa": 197.827, "mean_coordination": 4.293, "mean_bond_length_angstrom": 1.839, "formation_energy_ev_per_atom": -1.557, "static_dielectric_constant": 9.953, "refractive_index": 2.073, "tauc_gap_ev": 3.464, "bulk_modulus_gpa": 138.809, "shear_modulus_gpa": 78.349, "electronic_dielectric_constant": 4.132, "hse06_gap_between_levels_at_gamma_ev": 3.507, "failures": [], "structure_from_the_learned_potential": {"cubic_cell_side_angstrom": 10.596, "positions_angstrom": {"N": [[8.407, 8.809, 2.274], [10.405, 2.369, 0.704], [10.544, 3.572, 3.445], [0.993, 4.683, 1.19], [2.909, 2.631, 5.432], [2.91, 6.542, 6.851], [1.86, 7.2, 1.992], [2.514, 2.722, 2.529], [4.406, 1.064, 1.339], [9.136, 4.501, 9.921], [9.235, 1.071, 2.925], [6.657, 4.252, 8.429], [9.207, 6.734, 4.247], [2.509, 6.038, 9.889], [3.966, 4.272, 8.003], [7.584, 0.272, 5.201], [4.334, 10.556, 9.342], [4.294, 0.906, 4.173], [6.657, 5.594, 0.465], [6.772, 7.042, 2.792], [3.632, 3.331, 10.375], [10.481, 10.082, 1.017], [5.344, 3.441, 5.418], [2.367, 5.204, 3.835], [0.924, 4.873, 6.266], [0.548, 2.184, 6.892], [4.214, 9.032, 6.938], [8.251, 6.485, 7.807], [10.464, 0.564, 9.37], [2.234, 0.987, 0.287], [5.633, 9.617, 2.778], [6.599, 1.665, 2.875], [9.135, 8.446, 6.229], [5.976, 4.291, 2.827], [1.12, 3.838, 9.032], [8.289, 3.5, 1.616], [5.355, 6.187, 6.471], [5.092, 6.817, 8.863], [9.267, 3.97, 7.225], [6.34, 8.463, 0.232], [4.565, 6.667, 1.307], [4.586, 1.264, 7.13], [1.075, 7.419, 5.073], [8.042, 0.085, 10.518], [1.998, 0.236, 7.301], [3.522, 7.906, 3.698]], "O": [[0.368, 7.186, 7.741], [9.102, 6.162, 1.568], [6.381, 8.45, 5.179], [3.396, 9.099, 0.937], [7.308, 9.502, 7.603], [9.42, 8.583, 9.235], [7.481, 5.099, 5.065], [8.023, 2.947, 4.468], [6.316, 2.654, 0.291], [10.356, 9.341, 3.822], [1.572, 0.816, 4.527], [6.876, 1.454, 8.69], [9.635, 0.139, 7.033]], "Si": [[0.172, 3.899, 10.452], [2.764, 1.754, 3.897], [3.599, 10.542, 0.274], [6.705, 8.633, 1.936], [9.672, 2.621, 2.289], [6.654, 3.019, 1.855], [7.894, 1.308, 4.005], [8.29, 4.834, 8.3], [5.883, 5.82, 2.034], [6.586, 3.892, 4.445], [3.193, 2.262, 0.994], [4.561, 1.995, 5.636], [0.345, 0.701, 7.77], [1.288, 6.544, 6.565], [5.281, 0.635, 2.704], [3.703, 10.486, 7.703], [2.101, 6.901, 3.751], [1.802, 6.096, 0.732], [1.472, 4.127, 2.83], [9.618, 10.004, 2.513], [8.259, 5.06, 0.709], [8.483, 7.126, 2.751], [5.615, 6.949, 10.477], [3.498, 7.851, 1.959], [9.429, 7.694, 7.844], [2.809, 4.466, 9.341], [1.793, 1.464, 6.06], [0.352, 3.77, 7.463], [4.296, 7.385, 7.336], [9.506, 9.905, 10.163], [8.315, 10.031, 6.407], [0.605, 0.881, 0.289], [10.136, 8.082, 4.83], [5.422, 5.32, 7.996]], "Zr": [[3.494, 4.802, 5.787], [7.342, 6.963, 5.859], [8.141, 2.047, 10.076], [9.582, 4.534, 5.076], [6.466, 9.97, 9.299], [4.716, 9.24, 4.743], [5.136, 2.598, 8.875]]}}, "structure_relaxed_by_dft": {"cubic_cell_side_angstrom": 10.598, "positions_angstrom": {"N": [[8.411, 8.81, 2.273], [10.425, 2.379, 0.72], [10.539, 3.583, 3.448], [1.016, 4.683, 1.191], [2.909, 2.62, 5.442], [2.919, 6.557, 6.835], [1.867, 7.202, 1.997], [2.519, 2.727, 2.538], [4.396, 1.06, 1.352], [9.142, 4.491, 9.916], [9.239, 1.069, 2.929], [6.657, 4.255, 8.424], [9.209, 6.737, 4.253], [2.495, 6.052, 9.877], [3.968, 4.272, 8.01], [7.572, 0.27, 5.203], [4.323, 10.557, 9.346], [4.301, 0.904, 4.178], [6.659, 5.596, 0.459], [6.774, 7.044, 2.787], [3.632, 3.34, 10.38], [10.489, 10.088, 1.017], [5.342, 3.442, 5.422], [2.376, 5.205, 3.837], [0.951, 4.868, 6.274], [0.531, 2.183, 6.88], [4.234, 9.043, 6.938], [8.249, 6.491, 7.812], [10.448, 0.588, 9.374], [2.236, 0.991, 0.286], [5.629, 9.611, 2.778], [6.604, 1.662, 2.879], [9.145, 8.449, 6.234], [5.984, 4.289, 2.822], [1.119, 3.833, 9.033], [8.285, 3.478, 1.595], [5.356, 6.196, 6.472], [5.092, 6.822, 8.865], [9.273, 3.979, 7.224], [6.343, 8.481, 0.225], [4.575, 6.681, 1.304], [4.59, 1.263, 7.142], [1.076, 7.417, 5.075], [8.036, 0.086, 10.522], [1.993, 0.233, 7.302], [3.53, 7.908, 3.703]], "O": [[0.361, 7.18, 7.734], [9.089, 6.142, 1.579], [6.406, 8.453, 5.161], [3.388, 9.104, 0.944], [7.302, 9.486, 7.596], [9.429, 8.586, 9.242], [7.484, 5.102, 5.047], [8.027, 2.946, 4.47], [6.302, 2.637, 0.282], [10.357, 9.337, 3.82], [1.565, 0.813, 4.519], [6.874, 1.452, 8.703], [9.615, 0.146, 7.044]], "Si": [[0.182, 3.902, 10.457], [2.769, 1.747, 3.897], [3.595, 10.545, 0.279], [6.709, 8.635, 1.932], [9.671, 2.621, 2.292], [6.645, 3.01, 1.847], [7.897, 1.304, 4.006], [8.295, 4.838, 8.298], [5.883, 5.819, 2.029], [6.582, 3.887, 4.445], [3.192, 2.27, 0.998], [4.565, 1.991, 5.647], [0.334, 0.702, 7.769], [1.291, 6.543, 6.565], [5.285, 0.632, 2.71], [3.7, 10.49, 7.707], [2.105, 6.906, 3.754], [1.806, 6.108, 0.731], [1.473, 4.131, 2.834], [9.623, 10.007, 2.51], [8.258, 5.043, 0.701], [8.484, 7.128, 2.758], [5.626, 6.962, 10.475], [3.504, 7.857, 1.967], [9.426, 7.701, 7.846], [2.805, 4.468, 9.348], [1.782, 1.46, 6.059], [0.358, 3.768, 7.463], [4.301, 7.395, 7.345], [9.504, 9.911, 10.175], [8.311, 10.024, 6.403], [0.608, 0.89, 0.29], [10.144, 8.082, 4.832], [5.42, 5.324, 7.996]], "Zr": [[3.485, 4.799, 5.798], [7.341, 6.957, 5.858], [8.161, 2.048, 10.073], [9.571, 4.534, 5.076], [6.461, 9.98, 9.288], [4.728, 9.238, 4.748], [5.148, 2.61, 8.887]]}}, "run_times": ["melt and quench on the learned potential PET-MAD-S 1.6 (with VASP's single points, to correct its pressure), 6 runs (100 to 102 atoms): 4,297 to 7,811 s each on 4 vCPUs (AMD EPYC, Intel Xeon).", "r²SCAN+rVV10 relaxation in VASP, 6 runs (100 to 102 atoms): 246 to 431 s each on 16 vCPUs (AMD EPYC).", "r²SCAN response to a field in VASP, 4 runs (100 to 102 atoms): 638 to 1,951 s each on 16 vCPUs (AMD EPYC, Intel Xeon).", "r²SCAN+rVV10 force constants in VASP, 4 runs (100 to 102 atoms): 340 to 801 s each on 16 vCPUs (AMD EPYC, Intel Xeon).", "r²SCAN+rVV10 elastic constants in VASP, 6 runs (100 to 102 atoms): 484 to 910 s each on 16 vCPUs (AMD EPYC, Intel Xeon).", "HSE06 levels in VASP, 4 runs (100 to 102 atoms): 119 to 232 s each on 16 vCPUs (AMD EPYC, Intel Xeon).", "r²SCAN optical spectrum in VASP, 4 runs (100 to 102 atoms): 371 to 549 s each on 16 vCPUs (Intel Xeon)."]}